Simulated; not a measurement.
{"formula": "FeF3", "space_group": "P6/mmm", "property": "magnetic ground state among collinear orders", "method": {"name": "r²SCAN+U (U = 2.5 eV on Fe)", "program": "dft", "known_error": "On oxides and halides with a U in our tests, it told rightly whether a magnet has a net moment or is an antiferromagnet in 158 of 184, missed measured ordered moments by 0.3 μB on average, and gave an order to 10 of 11 that really have none. Its competing phases and elements may have used any of our builds. Put on one zero, their energies agreed within 0.13 meV per atom in nine of ten, but about one magnetic run in fifty ended in another state."}, "notes": ["The moments are spins alone, and a site's is that within a sphere whose radius is about 0.4 of its atom's shortest bond.", "A label such as F2 counts that element's sites, in the structure's order.", "In our tests on five chlorides and bromides, the gap in r²SCAN with a U was up to 1.5 eV too narrow. We have tested no fluoride, whose gap may be several eV too narrow."], "caution": "Some of these results are doubtful; see the notes after them.", "structure": {"cell": {"a": 7.472, "c": 3.858}, "sites": [["Fe", "3f", 0.5, 0, 0], ["F", "3g", 0.5, 0, 0.5], ["F", "6l", 0.2117, 0.4234, 0]], "relaxed_in": "r²SCAN+U (U = 2.5 eV on Fe)", "starting_structure": "a calculated one from the Open Quantum Materials Database"}, "values": {"magnetic_order": "antiferromagnetic", "kind_of_order_is_decided_in_this_method": true, "net_moment_μB_per_formula_unit": 0.0, "site_moments_μB": {"Fe": [4.09, -4.09], "F2": [0.15, -0.15, 0.0]}, "list_of_orders": [{"order": "the ground state's order (spins opposed in 2/3 of the Fe–Fe pairs at 3.74 Å, all at 3.87 Å and 1/3 at 6.48 Å)", "energy_meV_per_magnetic_atom": -122}, {"order": "spins opposed in 2/3 of the Fe–Fe pairs at 3.74 Å, all at 3.87 Å and 2/3 at 6.48 Å", "energy_meV_per_magnetic_atom": -122}, {"order": "spins opposed in 2/3 of the Fe–Fe pairs at 3.74 Å, none at 3.87 Å and 1/3 at 6.48 Å", "energy_meV_per_magnetic_atom": -65}, {"order": "spins opposed in 2/3 of the Fe–Fe pairs at 3.74 Å, none at 3.87 Å and 2/3 at 6.48 Å", "energy_meV_per_magnetic_atom": -64}, {"order": "parallel spins", "energy_meV_per_magnetic_atom": 0}]}, "ground_state": {"method": "r²SCAN+U", "program": "dft", "energy_above_hull_meV_per_atom": 19}, "notes_on_the_results": {"notes": ["By their coarse meshes of k-points, the list's energies can be several meV off.", "The crystal lies 19 meV per atom above another structure of this formula, a measured one (COD 1000476) in space group R-3c.", "Spins are opposed in 2/3 of the Fe–Fe pairs at 3.74 Å and in all at 3.86 Å. The pairs that F bridges at over 140° are Fe–F–Fe at 3.74 Å (150°), 2/3 opposed; and Fe–F–Fe at 3.86 Å (180°), all opposed.", "This is the lowest state found from seven collinear starts. The list's distances and energies, per Fe, are from rougher runs with fewer k-points, on the structure relaxed from parallel spins. With the two compared states relaxed and with the full k-points, this state lies 124 meV per Fe below parallel spins. The list leaves out further states, from −61 up.", "By our own fit to the orders' energies, the Fe–Fe pairs at 3.74 Å favour opposed spins, yet this order has 1/3 of them parallel. So a non-collinear order, which this search leaves out, is likely to be lower."]}}